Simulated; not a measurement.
{"formula": "BaSe3", "space_group": "P4mm", "property": "relaxed structure and formation energy", "method": {"name": "r²SCAN+rVV10", "program": "dft"}, "notes": ["The hull is built from a list of measured and predicted phases of these elements, in the same method. Most of those were relaxed by a learned potential and then loosely by DFT, which in a few left the potential's cell as it was.", "The states at the Fermi level are averaged over about 0.1 eV.", "A label such as Se1 counts that element's sites, in the structure's order.", "The formation energy is relative to bcc Ba and trigonal Se."], "structure": {"cell": {"a": 5.161, "c": 4.337}, "sites": [["Ba", "1a", 0, 0, 0], ["Se", "1b", 0.5, 0.5, 0.3555], ["Se", "2c", 0.5, 0, 0.4979]], "relaxed_in": "r²SCAN+rVV10", "before_relaxation": {"source": "a calculated one from the Alexandria database", "space_group": "Pmm2", "cell": {"a": 4.967, "b": 5.494, "c": 4.51}, "sites": [["Ba", "1a", 0, 0, 0], ["Se", "1b", 0, 0.5, 0.4232], ["Se", "1c", 0.5, 0, 0.5209], ["Se", "1d", 0.5, 0.5, 0.6004]]}}, "values": {"formation_energy_eV_per_atom": -1.17, "energy_above_hull_meV_per_atom": 97, "cohesive_energy_eV_per_atom": 3.75, "band_gap_eV": 0.0, "states_at_fermi_level_per_eV_per_atom": 0.13, "unenhanced_sommerfeld_coefficient_mJ_per_K2_per_mol_of_atoms": 0.31, "density_g_per_cm3": 5.38, "volume_Å3_per_atom": 28.88, "magnetic_order": "none", "dimensions_of_bonding": 3, "is_polar": true, "nearest_neighbours_Å": {"Se–Se": 2.65, "Ba–Se": 3.37}, "neighbours": {"Ba": "8 Se (4 at 3.37 and 4 at 3.38 Å) [BaSe₈ cube; 4 more Se at 3.96 Å]", "Se1": "4 Se at 2.65 Å", "Se2": "2 Se at 2.65 Å (153° apart) and 4 Ba (2 at 3.37 and 2 at 3.38 Å)"}, "lowest_mixture_of_other_formulas": [{"formula": "BaSe2", "space_group": "C2/c", "share_of_atoms": 0.75, "formation_energy_eV_per_atom": -1.632, "structure_is_from": "the Materials Project"}, {"formula": "Se", "share_of_atoms": 0.25}], "energy_above_that_mixture_meV_per_atom": 54}, "measured": ["Measured on BaSe3 (P-421m): band gap 1.6 eV (powder, optical absorption edge).", "Measured on BaSe3 (BaS3 type, P-421m): density 5.52 g/cm³ (X-ray powder diffraction).", "Measured on BaSe3 (P-421m): volume 28.15 Å³/atom (diffraction)."], "notes_on_the_results": {"notes": ["DFT reaches this structure both by itself and after a learned potential has taken the relaxation's first steps. No distortion of lower symmetry was looked for, except any that an order of spins or orbitals brings, so the crystal may be unstable against one.", "The crystal's relaxation began in space group Pmm2 with 4 atoms in the primitive cell, and ended within 0.03 Å of the higher symmetry of space group P4mm.", "Through its 8 Se, Ba shares faces with 2 Ba, edges with 4 Ba, and corners with 8 Ba.", "The crystal lies 97 meV per atom above another structure of this formula, a measured one (COD 7221478) in space group P-42_1m. That structure has a formation energy of −1.266 eV per atom and 28.2 Å³ per atom, and is listed with 8 atoms in its primitive cell. On its own mesh of k-points, that structure's gap is 1.4 eV in r²SCAN+rVV10.", "No moments survive from a start with parallel spins.", "It has no gap, as the valence and conduction bands overlap, by at least 0.28 eV."], "on_the_method": {"known_error": "On compounds with a large volume per atom in our tests, it missed measured formation enthalpies by 0.06 eV per atom and volumes by 1.7% on average. Its competing phases and elements may have used any of our builds. Put on one zero, their energies agreed within 0.13 meV per atom in nine of ten, but about one magnetic run in fifty ended in another state."}}, "run_times": {"relaxation_and_ground_state": ["The learned potential PET-MAD, first guess at the structure, which DFT may not use (4 atoms): 21 s on 4 vCPUs (AMD EPYC).", "r²SCAN+rVV10 single point, 4 runs (4 atoms): from 15 s (72 k-points, spin-polarised) to 29 s (256 k-points, spin-polarised, light settings) on 4 vCPUs (Intel Xeon), summing to 78 s.", "r²SCAN+rVV10 relaxation, 3 runs (4 atoms): from 22 s (120 k-points, 7 steps) to 33 s (300 k-points, 4 steps) on 4 vCPUs (Intel Xeon), summing to 88 s.", "r²SCAN+rVV10 relaxation (4 atoms, 1,782 k-points, 10 steps): 25 s on 16 vCPUs (AMD EPYC).", "r²SCAN+rVV10 single point with band energies, 2 runs (4 atoms, 384 k-points): 16 s (bands at 10 k-points) and 28 s (bands at 193 k-points) on 4 vCPUs (Intel Xeon).", "r²SCAN+rVV10 single point with band energies (4 atoms, 384 k-points, bands at 548 k-points): 19 s on 16 vCPUs (Intel Xeon).", "Together these used 27 vCPU-minutes."]}}